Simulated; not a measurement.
{"formula": "Ba2Fe2O5", "space_group": "Imma", "property": "refractive index and optical absorption", "method": {"name": "r²SCAN+U by independent particles, moved to HSE06's gap, without excitons, local fields, phonons or spin–orbit coupling", "program": "dft", "known_error": "We have no test on magnets, and in our tests on 54 other crystals with direct gaps over 1.2 eV, it missed the refractive index measured below the gap by 3% on average."}, "notes": ["In a magnet one shift for all transitions is crude, and those within an ion's own shell, which colour many such crystals, are missing.", "The onsets share the error of HSE06's gap. In our tests on 44 magnetic insulators of 3d metals, HSE06 missed the measured gap, mostly an edge of absorption, by 0.7 eV on average, and was usually too wide.", "The remaining notes are on the crystal's structure and ground state.", "In our tests on oxides, the gap in r²SCAN with a U missed measured ones by 0.5 eV on average, and was about as often too wide as too narrow.", "r²SCAN+U can choose the wrong magnetic order, or give one to a crystal that really has none."], "caution": "The crystal's structure or ground state is in some doubt; see the notes after the results.", "values": {"refractive_index_at_long_wavelengths": 2.14, "electronic_permittivity": 4.56, "refractive_index_at_589_nm": 2.23, "refractive_index_at_589_nm_by_polarisation": {"along a": 2.23, "along b": 2.25, "along c": 2.22}, "birefringence_at_long_wavelengths": 0.024, "birefringence_at_589_nm": 0.028, "abbe_number": 15, "onset_of_direct_absorption_at_1_per_μm_eV": 3.52, "onset_above_band_gap_eV": 0.35, "onset_of_direct_absorption_at_10_per_μm_eV": 3.79, "direct_absorption_at_589_nm_per_μm": 0, "efficiency_of_an_ideal_solar_cell_0.5_μm_thick_by_direct_absorption_percent": 1.3}, "structure": {"cell": {"a": 5.795, "b": 15.535, "c": 5.885}, "sites": [["Ba", "8h", 0, 0.1163, 0.5003], ["Fe", "4a", 0, 0, 0], ["Fe", "4e", 0, 0.25, 0.0528], ["O", "4c", 0.25, 0.25, 0.25], ["O", "8g", 0.25, 0.0078, 0.25], ["O", "8h", 0, 0.1375, 0.9451]], "relaxed_in": "r²SCAN+U (U = 2.5 eV on Fe)", "starting_structure": "a calculated one from the Materials Project"}, "ground_state": {"method": "r²SCAN+U", "program": "dft", "energy_above_hull_meV_per_atom": 22, "magnetic_order": "antiferromagnetic"}, "notes_on_the_results": {"notes": ["Every transition is moved up by 0.95 eV, which makes the least direct gap 3.17 eV, as in HSE06. That is also its band gap.", "The transition across r²SCAN+U's least direct gap is weak: its Kane energy 2|p|²/m is 0.02 eV, as a mean over polarisations (0.07 along a, 0.00 along b and 0.00 along c). That is summed over the 2 transitions within about 0.03 eV of the lowest. The first transition at that point whose mean Kane energy is 1 eV or more lies 1.23 eV higher.", "Direct absorption that is under 1 per μm, but can still matter in a thick piece, begins at the least direct gap of 3.17 eV.", "The polarisations' onsets lie close together: their spread, from where one reaches 1 per μm to where all do, is 0.06 eV.", "Up to 10 eV, the mean ε₂, smoothed, has peaks of 5.6 at 4.6 eV and 4.5 at 9.5 eV.", "Sunlight (AM1.5G) offers 1.1 mA/cm² above the band gap of 3.17 eV, of which a film 500 nm thick on a mirror, with no reflection at its front, absorbs 0.5. With only the radiative loss of a perfect absorber with that gap, a film's efficiency would be 1.3%.", "The remaining notes are on the crystal's structure and ground state.", "The crystal's relaxation began in space group Ima2 with 18 atoms in the primitive cell, and ended within 0.03 Å of the higher symmetry of space group Imma.", "The crystal lies 22 meV per atom above another structure of this formula, one from the Materials Project in space group P2_1/c."]}, "run_times": {"this_property": ["HSE06 single point with band energies (36 atoms, 18 k-points, bands at 6 k-points, spin-polarised): 80 s on 32 vCPUs (AMD EPYC).", "r²SCAN+U single point with independent-particle optics, 2 runs (36 atoms, 80 k-points, spin-polarised): 3.0 min (1 k-point for the optics, 132 empty bands) and 53 min (191 empty bands) on 16 vCPUs (AMD EPYC).", "Together these used 16 vCPU-hours."]}}